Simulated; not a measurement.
{"formula": "C30H30CoF6N6O2", "space_group": "P-1", "property": "refractive index and optical absorption", "method": {"name": "r²SCAN+rVV10 by independent particles, moved to HSE06's gap, without excitons, local fields, phonons or spin–orbit coupling", "program": "dft", "known_error": "We have no test on magnets, and in our tests on 54 other crystals with direct gaps over 1.2 eV, it missed the refractive index measured below the gap by 3% on average."}, "notes": ["The onsets share the error of HSE06's gap. In our tests on 44 magnetic insulators of 3d metals, HSE06 missed the measured gap, mostly an edge of absorption, by 0.7 eV on average, and was usually too wide.", "The remaining notes are on the crystal's structure and ground state.", "Without a U, the gap in r²SCAN+rVV10 of a compound with moments on an open d shell can be several times too narrow.", "r²SCAN+rVV10 can choose the wrong magnetic order, or give one to a crystal that really has none."], "caution": "Some of these results are doubtful; see the notes after them.", "structure": {"cell": {"a": 8.199, "b": 9.026, "c": 10.782, "alpha": 72.71, "beta": 69.93, "gamma": 81.97}, "sites": [["N", "2i", 0.1047, 0.2249, 0.9527], ["N", "2i", 0.2175, 0.9362, 0.845], ["N", "2i", 0.3652, 0.2264, 0.4419], ["H", "2i", 0.0719, 0.5369, 0.279], ["H", "2i", 0.066, 0.918, 0.733], ["H", "2i", 0.1115, 0.5962, 0.7617], ["H", "2i", 0.1053, 0.296, 0.5073], ["H", "2i", 0.141, 0.1173, 0.4635], ["H", "2i", 0.1859, 0.2949, 0.3328], ["H", "2i", 0.24, 0.1302, 0.0874], ["H", "2i", 0.2735, 0.3226, 0.6072], ["H", "2i", 0.3094, 0.6158, 0.8855], ["H", "2i", 0.3032, 0.8273, 0.5561], ["H", "2i", 0.3766, 0.3746, 0.0542], ["H", "2i", 0.3951, 0.9551, 0.9355], ["H", "2i", 0.3501, 0.1245, 0.2352], ["H", "2i", 0.434, 0.1721, 0.6229], ["H", "2i", 0.4939, 0.3578, 0.5089], ["Co", "1a", 0, 0, 0], ["C", "2i", 0.0495, 0.6474, 0.2113], ["C", "2i", 0.0673, 0.3541, 0.8615], ["C", "2i", 0.1332, 0.7709, 0.2063], ["C", "2i", 0.1436, 0.4955, 0.8354], ["C", "2i", 0.1977, 0.9027, 0.7377], ["C", "2i", 0.2142, 0.2376, 0.0172], ["C", "2i", 0.2519, 0.742, 0.2939], ["C", "2i", 0.1905, 0.2334, 0.4358], ["C", "2i", 0.2537, 0.5063, 0.9038], ["C", "2i", 0.2899, 0.3735, 0.998], ["C", "2i", 0.3309, 0.852, 0.6387], ["C", "2i", 0.3803, 0.9247, 0.85], ["C", "2i", 0.3938, 0.2716, 0.5511], ["C", "2i", 0.5013, 0.8326, 0.6471], ["C", "2i", 0.5229, 0.8774, 0.7552], ["O", "2i", 0.1296, 0.9134, 0.1382], ["F", "2i", 0.2047, 0.8383, 0.3774], ["F", "2i", 0.2532, 0.5966, 0.376], ["F", "2i", 0.4176, 0.7721, 0.2156]], "relaxed_in": "r²SCAN+rVV10", "starting_structure": "a measured one from the Crystallography Open Database"}, "values": {"refractive_index_at_long_wavelengths": 1.69, "electronic_permittivity": 2.84, "refractive_index_at_589_nm": 1.72, "refractive_index_at_589_nm_by_polarisation": {"at 47° from c": 1.64, "at 47° from b": 1.68, "at 37° from a": 1.84}, "birefringence_at_long_wavelengths": 0.179, "birefringence_at_589_nm": 0.204, "abbe_number": 26, "onset_of_direct_absorption_at_1_per_μm_eV": 4.24, "onset_above_band_gap_eV": 0.68, "onset_of_direct_absorption_at_10_per_μm_eV": 4.29, "direct_absorption_at_589_nm_per_μm": 0, "efficiency_of_an_ideal_solar_cell_0.5_μm_thick_by_direct_absorption_percent": 0.1}, "ground_state": {"method": "r²SCAN+rVV10", "program": "dft", "energy_above_hull_meV_per_atom": 278, "magnetic_order": "ferromagnetic", "kind_of_order_is_decided_in_this_method": false}, "notes_on_the_results": {"notes": ["Every transition is moved up by 2.11 eV, which makes the least direct gap 3.62 eV, as in HSE06. The band gap in HSE06 is 3.56 eV, and without a phonon or the flip of a spin nothing is absorbed between the two.", "The transition across r²SCAN+rVV10's least direct gap, at Γ, is forbidden or nearly so: its Kane energy 2|p|²/m is under 0.01 eV. The first transition at that point whose mean Kane energy is 1 eV or more lies 1.47 eV higher.", "Direct absorption that is under 1 per μm, but can still matter in a thick piece, begins at the least direct gap of 3.62 eV.", "Some polarisation reaches 1 per μm at 4.19 eV, and at 4.71 eV all of them do, a spread of 0.52 eV. The first polarisation lies at 43° from a and the last at 50° from a, 88° apart.", "Up to 11 eV, the mean ε₂, smoothed by 0.1 eV, has 5 peaks, of which the lowest in energy and the most prominent are 0.58 at 4.4 eV, 4.2 at 5.3 eV, 2.5 at 6.1 eV and 3.6 at 7.8 eV.", "The shift exceeds the gap that it corrects, so the strength of the absorption near the edge is uncertain. Where that absorption is strong, the index is uncertain too, even at long wavelengths. In a magnet one shift for all transitions is crude, and those within an ion's own shell, which colour many such crystals, are missing.", "The remaining notes are on the crystal's structure and ground state.", "The crystal's relaxation moved far from the starting structure.", "Its volume ends 9% smaller and its cell's a ends 7% shorter than in the measured structure from which it began. The calculation leaves out thermal and zero-point expansion.", "The magnetic order is undecided, since the lowest states are too close to rank with confidence. The spins lie 8.2 Å or more apart and hardly couple, so they would be paramagnetic at all but the lowest temperatures."]}, "run_times": {"this_property": ["HSE06 single point with band energies (75 atoms, 12 k-points, bands at 6 k-points, spin-polarised): 3.4 min on 32 vCPUs (Intel Xeon).", "r²SCAN+rVV10 single point with independent-particle optics (75 atoms, 64 k-points, 308 bands, k·p interpolation between the k-points, spin-polarised): 3.6 min on 16 vCPUs (AMD EPYC).", "r²SCAN+rVV10 single point with independent-particle optics (75 atoms, 64 k-points, 1 k-point for the optics, 101 empty bands, spin-polarised): 4.5 min on 16 vCPUs (AMD EPYC).", "Together these used 4.0 vCPU-hours."]}}